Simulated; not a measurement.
{"formula": "Sr2ZnO3", "space_group": "Pnma", "property": "point defect", "of": {"defect": "Zn vacancy"}, "method": {"name": "r²SCAN supercell at one k-point, searched from several starting structures in PBEsol, corrected for its size, and set against HSE06's band edges", "program": "VASP 6.6.1, with our DFT code for the band edges and the permittivity, and pydefect 0.10.1 for the correction", "known_error": "This sort of defect wasn't checked systematically, but donors' levels deeper than 0.1 eV were 0.4 eV from measured ones on average, and anion vacancies' 0.6 eV, and localised holes were up to 0.8 eV too deep; formation energies were 0.5 eV off for Schottky and Frenkel pairs, nearly all in halides, and a like calculation of neutral oxygen vacancies was 0.8 eV off."}, "notes": ["Charges from +4 to −2 were calculated, in a supercell of 96 atoms whose images lie 10.0 Å apart. There, at one mean-value k-point, away from Γ, VASP relaxed 38 defect structures with PBEsol, and then, with r²SCAN, the best at each charge that the defect held. A relaxation stops, often at its first step in the second functional, once it is predicted to gain under 4 meV more in the first or 8 meV in the second, and that gain is counted. One that runs out of steps may have up to 50 meV left. The size correction (after Kumagai and Oba) uses a static permittivity of 12.6 to 13.7 by axis.", "At a charge of 0 or above, the vacancy's holes can bond the anions around it in many ways. So further starting structures brought those anions together, or moved one towards the empty site. The most promising new structures, if any, were also relaxed in r²SCAN, and count where it finds them clearly lower. A still lower one isn't ruled out.", "The remaining notes are on the crystal's structure and ground state.", "The gap in r²SCAN is typically 20 to 30% too narrow, by our tests."], "caution": "Some of these results are doubtful; see the notes after them.", "values": {"host_band_gap_eV": 4.3, "stable_charges": [2, 1, -1, -2], "further_charges_may_be_stable": true, "transition_levels": [{"charges": "+2/+1", "above_valence_band_eV": 0.48, "below_conduction_band_eV": 3.82}, {"charges": "+1/-1", "above_valence_band_eV": null, "below_conduction_band_eV": null}, {"charges": "-1/-2", "above_valence_band_eV": 1.44, "below_conduction_band_eV": 2.86, "kind": "hole localised at the defect"}], "formation_energy_with_fermi_level_at_valence_band_top_eV": {"+4": 2.12, "+3": 2.07, "+2": 1.67, "+1": 2.14, "0": 2.84, "-1": 3.44, "-2": 4.88}, "formation_energy_with_fermi_level_in_mid_gap_eV": 0.58, "growth_for_these_energies": {"favours_the_defect": "most", "chemical_potentials_from_elements_at_0_K_eV": {"Zn": -2.24}, "in_equilibrium_with": ["the phases into which the crystal would decompose, in its place", "O₂ gas at 1000 K and 1 bar", "solid SrO from the Materials Project", "solid SrZnO₂ from the Materials Project"]}, "opposite_growth": {"chemical_potentials_from_elements_at_0_K_eV": {"Zn": -0.03}, "in_equilibrium_with": ["the phases into which the crystal would decompose, in its place", "solid SrO from the Materials Project", "solid SrZnO₂ from the Materials Project", "solid Sr₄Zn₅₁ from the Materials Project"], "adds_to_formation_energy_eV": 2.21}, "unpaired_electrons": {"+2": 0, "+1": 1, "-1": 1, "-2": 0}, "capture_of_a_carrier": {"charge_before": -1, "captures": "electron", "zero_phonon_line_eV": 2.86, "relaxation_energy_eV": 0.92, "mean_phonon_energy_meV": 41, "huang_rhys_factor": 22.6, "classical_barrier_to_nonradiative_capture_eV": 1.02, "emission_peak_if_radiative_eV": 1.94, "emission_width_at_300_K_eV": 0.56}}, "structure": {"cell": {"a": 7.222, "b": 3.485, "c": 13.917}, "sites": [["Sr", "4c", 0.0912, 0.25, 0.2175], ["Sr", "4c", 0.2196, 0.25, 0.9514], ["Zn", "4c", 0.1121, 0.25, 0.6248], ["O", "4c", 0.0197, 0.25, 0.4], ["O", "4c", 0.1655, 0.25, 0.7667], ["O", "4c", 0.363, 0.25, 0.5711]], "relaxed_in": "r²SCAN", "starting_structure": "a guess, made by putting other elements into another crystal's structure, and relaxing or resizing it with learned potentials"}, "ground_state": {"method": "r²SCAN", "program": "our DFT code", "energy_above_hull_meV_per_atom": 6, "magnetic_order": "none"}, "notes_on_the_results": {"notes": ["Aligned by the mean electrostatic potential, HSE06's valence-band top lies 0.79 eV below r²SCAN's, and its conduction-band bottom 0.22 eV above r²SCAN's, whose gap is 3.29 eV with the supercell's settings. Unless it is said below, a deep level stays put while those edges move, so its depth changes by that edge's shift.", "The level (+1/−1) isn't settled, since if the localised hole comes out too deep, it comes out too near the valence band. The crossing (+1/−2) doesn't depend on that, and lies 0.91 eV above the valence-band top. At the level (−1/−2) the hole is localised on a single O (one with 5 Sr neighbours). Its energy is taken from the orbital that it empties, in the distorted cell with that orbital filled, since r²SCAN would spread it out, and moves with the valence-band top from r²SCAN to HSE06.", "At a charge of −2, its 4 nearest O (at first 1.96 to 2.02 Å away) move about 0.25 Å outwards. At a charge of +1, with one unpaired electron and 90% of the atoms' spin on four O, one O atom nearby moves 2.1 Å, into the empty site, and then has 1 O at 1.44 Å. At a charge of +2, one O atom nearby moves 1.8 Å, into the empty site, and then has 2 O at 1.46 to 1.50 Å. At a charge of −1 the defect has the localised hole. 76% of its orbital is on one O, with 7% on another O nearby. The first O's 5 bonds to Sr, of 2.39 to 2.52 Å, lengthen by between 0.06 and 0.17 Å.", "At a charge of 0 it or the atoms near it can rearrange, but the best such structure that was found misses being stable by 0.05 eV where it comes nearest: its 4 nearest O (at first 1.96 to 2.02 Å away) move by up to 0.3 Å outwards and 0.7 Å inwards, and two O have formed a bond of 1.52 Å.", "These energies put the crystal 6 meV per atom above its competing phases of other formulas, which is within the functional's error, so it is taken as level with them, which narrows the chemical potentials' range or fixes them.", "At a charge of −1 the defect can capture an electron from the conduction-band bottom, which frees 2.86 eV. The atoms then move, by 2.7 amu^½ Å in mass-weighted distance, and give 0.92 eV to phonons, so the emission peaks at 1.94 eV. Of that relaxation, 0.31 eV is the correction for the cell's size, mostly for the ions' polarisation beyond it. The motion and its forces are only those within the cell. By the forces that set off that motion, the phonons' mean energy is 41 meV, and so the Huang–Rhys factor is 23. That makes the band 0.46 eV wide at half its height in the cold, and 0.56 eV at 300 K. The two states' parabolas cross 1.0 eV up, which is the classical barrier to capture without light. Any error in HSE06's gap passes into these energies. Stiff modes rule the phonons' mean energy, so the Huang–Rhys factor is a lower bound. In our tests in GaN, this method's emission peaks were 0.15 to 0.9 eV too low.", "By this method a hole also traps itself in the perfect crystal, by 0.44 eV, so no more than the rest of its depth binds it to the defect.", "These numbers aren't settled, and are only for information. Counted from the valence-band top, the runs put the level (+1/−1) at 0.65 eV.", "O₂ is taken as no richer than at 1000 K and 1 bar, and all else is at 0 K. With the Fermi level less than 1.86 eV below the conduction-band bottom its energy is below zero, so it would form until it had pushed the Fermi level back.", "At a charge of +4 and +3, where it isn't stable, the last carriers may be the band's own, which only so small a cell holds near the defect. The size correction reaches 1.9 eV, so the energy at a charge of +4 is less sure. The level (+2/+1) lies inside r²SCAN's own valence band, and would leave the gap if it moved with that edge to HSE06's. By this method, the last hole at a charge of +2 is bound hardly more deeply, if at all, than one that traps itself in the perfect crystal, which gains 0.44 eV with its self-interaction avoided. So it may belong or pass to the host, and that charge may not be stable. Only the nearest neighbours are listed, so longer bonds may be left out. HSE06 often makes so wide a gap too narrow, by a few tenths of an eV or, in the widest, by over 2 eV, so levels may lie further from one edge or both than is given, and one just inside the true gap may be missed. The edges' error also passes into the formation energies of charged states, and of those with a shallow or localised carrier."]}, "run_times": {"this_property": ["Our DFT code, r²SCAN single point (24 atoms, 30 k-points): 18 s on 4 vCPUs (AMD EPYC).", "Our DFT code, HSE06 single point (24 atoms, 24 k-points): 64 s on 16 vCPUs (AMD EPYC).", "Our DFT code, r²SCAN single point with band energies (24 atoms, 72 k-points, bands at 4 k-points): 26 s on 4 vCPUs (AMD EPYC).", "Our DFT code, r²SCAN DFPT Γ-point phonons, permittivity and Born charges with their ground state (24 atoms, 30 k-points, further k-points of its own for the field's response): 78 s on 16 vCPUs (AMD EPYC).", "pydefect, finite-size charge corrections, 42 runs: 2 to 8 s each on 4 vCPUs, summing to 2.0 min.", "Its runs, timed or not, include those on the perfect crystal, and any on an element, but not those behind its hull of competing phases."]}}